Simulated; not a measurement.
{"formula": "In4Sb3As", "space_group": "P-43m", "property": "core-level shift in X-ray photoemission", "of": {"line": "Sb 3d", "reference": "antimony, in space group 166"}, "method": {"name": "r²SCAN without spin–orbit coupling, with a core electron taken out of one atom in a supercell of 32 atoms, and the valence electrons relaxed (ΔSCF). Our own script subtracts the reference crystal's result", "program": "VASP 6.6.1", "known_error": "In our tests on 43 lines of metals it missed the measured shifts by 0.3 eV on average, and Pd's and Pt's in intermetallics were about 0.6 too high."}, "notes": ["A positive shift is a higher binding energy than the reference's. The initial-state part is from the level's depth in the ground state, and the screening part is positive where the hole is screened less well than in the reference. Satellites, vibrations and surfaces are left out.", "The level's depth is from the crystal's own cell, and the screening part from two runs of the supercell with the same settings, with the hole and without. There the hole's atom is a species of its own, and the others may have softer PAW files.", "The reference was calculated at its measured structure."], "caution": "Some of these results are doubtful; see the notes after them.", "structure": {"cell": {"a": 6.413}, "sites": [["In", "4e", 0.2413, 0.2413, 0.2413], ["Sb", "3c", 0, 0.5, 0.5], ["As", "1a", 0, 0, 0]], "relaxed_in": "r²SCAN+rVV10", "starting_structure": "an ordered model of a disordered alloy, made by putting other elements into a structure from the Materials Project or the Crystallography Open Database and relaxing it with the learned potential PET-OMat"}, "values": {"binding_energy_from_the_fermi_level_eV": 527.35, "binding_energy_shift_eV": -0.85, "initial_state_part_eV": -1.01, "screening_part_eV": 0.17, "counted_from": "the Fermi level", "reference_counted_from": "the Fermi level"}, "ground_state": {"method": "r²SCAN+rVV10", "program": "our DFT code", "energy_above_hull_meV_per_atom": 15, "magnetic_order": "none"}, "notes_on_the_results": {"notes": ["The crystal has too few states at the Fermi level to take the hole's electron, so the supercell is left charged, with no correction for that. The energies may be too low by 0.1 to 0.3 eV.", "The remaining notes are on the crystal's structure and ground state.", "The ground state's bands, in r²SCAN+rVV10, touch or overlap only slightly, and that functional can close a real gap."]}, "run_times": {"this_property": ["VASP, r²SCAN ground state with its core levels, 2 runs: 48 s (2 atoms, 3,584 k-points) and 1.8 min (8 atoms, 500 k-points) on 16 vCPUs (AMD EPYC).", "VASP, r²SCAN ΔSCF core-level binding energy from a ground state and a core-hole run, 3 runs (32 atoms, 3×3×3 k-mesh): 2.2 to 3.0 min each on 16 vCPUs (AMD EPYC), summing to 8.2 min.", "Together these used 2.9 vCPU-hours.", "Its runs, timed or not, include those on its reference."]}}